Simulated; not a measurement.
{"formula": "Ta2O5", "space_group": "Cm", "property": "Raman spectrum", "method": {"name": "harmonic modes at Γ, from force constants, Born charges and Raman tensors by perturbation theory in r²SCAN, with Placzek's formula for a powder's areas at 532 nm and 300 K, off resonance", "program": "The DFT code, with our own scripts for the modes, their symmetries and their areas", "known_error": "In our tests on 40 insulators, half of 110 measured Raman lines were met within 1.4%, and nine in ten within 7%; the line of largest area was the one that is measured strongest in 8 of 10 crystals (whose spectra we took from memory), and no efficiency was set against a measured one."}, "notes": ["Strongest means of largest area. Widths aren't calculated, and a narrow line may stand taller.", "Only a few kinds of bond are examined in naming a mode's motion, so it may also stretch others.", "Polar modes are given at their transverse frequencies, with only the Raman area that is scattered within about 15 cm⁻¹ of those. Their longitudinal and oblique waves scatter at other frequencies, and are left out of the lines, the total and the shares.", "Stability away from Γ wasn't calculated.", "The values leave out spin–orbit coupling.", "The remaining notes are on the crystal's structure and ground state.", "In a wide-gap oxide of Ti, V, Nb, Ta, Mo or W, the gap in r²SCAN is typically 0 to 15% below the measured edge of absorption, by our tests."], "caution": "Some of these results are doubtful; see the notes after them.", "structure": {"cell": {"a": 12.646, "b": 6.989, "c": 7.149, "beta": 121.84}, "sites": [["Ta", "2a", 0, 0, 0], ["Ta", "2a", 0.0483, 0, 0.5536], ["Ta", "2a", 0.4796, 0, 0.4523], ["Ta", "2a", 0.5438, 0, 0.0457], ["Ta", "4b", 0.2739, 0.2641, 0.0405], ["O", "2a", 0.0739, 0, 0.3191], ["O", "2a", 0.3158, 0, 0.161], ["O", "2a", 0.5091, 0, 0.7393], ["O", "2a", 0.5946, 0, 0.3662], ["O", "2a", 0.7285, 0, 0.1449], ["O", "2a", 0.8262, 0, 0.9457], ["O", "2a", 0.9562, 0, 0.7042], ["O", "4b", 0.1249, 0.208, 0.0603], ["O", "4b", 0.165, 0.1949, 0.737], ["O", "4b", 0.4238, 0.2005, 0.9943], ["O", "4b", 0.4255, 0.269, 0.3751]], "relaxed_in": "r²SCAN", "starting_structure": "a calculated one from the Materials Project"}, "values": {"lines_allowed_by_symmetry": 60, "strongest_line_cm-1": 579, "strongest_line_percent_of_area": 8, "strongest_line_efficiency_1e-9_per_cm_per_sr": 90, "total_efficiency_1e-9_per_cm_per_sr": 1100, "lines": [{"frequency_cm-1": 70, "symmetry": "A′", "area_percent_of_strongest": 35, "kinetic_energy_and_motion": "Ta 93%"}, {"frequency_cm-1": 76, "symmetry": "A″", "area_percent_of_strongest": 53, "kinetic_energy_and_motion": "Ta 98%"}, {"frequency_cm-1": 87, "symmetry": "A″", "area_percent_of_strongest": 17, "kinetic_energy_and_motion": "Ta 83%, O 17%"}, {"frequency_cm-1": 89, "symmetry": "A′", "area_percent_of_strongest": 16, "kinetic_energy_and_motion": "Ta 95%"}, {"frequency_cm-1": 99, "symmetry": "A′", "area_percent_of_strongest": 71, "kinetic_energy_and_motion": "Ta 88%"}, {"frequency_cm-1": 111, "symmetry": "A″", "area_percent_of_strongest": 32, "kinetic_energy_and_motion": "Ta 95%"}, {"frequency_cm-1": 127, "symmetry": "A′", "area_percent_of_strongest": 15, "kinetic_energy_and_motion": "Ta 86%"}, {"frequency_cm-1": 138, "symmetry": "A″", "area_percent_of_strongest": 61, "kinetic_energy_and_motion": "Ta 83%, O 17%"}, {"frequency_cm-1": 147, "symmetry": "A′", "area_percent_of_strongest": 17, "kinetic_energy_and_motion": "Ta 66%, O 34%"}, {"frequency_cm-1": 150, "symmetry": "A″", "area_percent_of_strongest": 14, "kinetic_energy_and_motion": "Ta 58%, O 42%"}, {"frequency_cm-1": 167, "symmetry": "A′", "area_percent_of_strongest": 39, "kinetic_energy_and_motion": "O 59%, Ta 41%"}, {"frequency_cm-1": 193, "symmetry": "A″", "area_percent_of_strongest": 22, "kinetic_energy_and_motion": "O 57%, Ta 43%"}, {"frequency_cm-1": 196, "symmetry": "A′", "area_percent_of_strongest": 17, "kinetic_energy_and_motion": "Ta 55%, O 45%"}, {"frequency_cm-1": 199, "symmetry": "A′", "area_percent_of_strongest": 29, "kinetic_energy_and_motion": "Ta 68%, O 32%"}, {"frequency_cm-1": 205, "symmetry": "A″", "area_percent_of_strongest": 15, "kinetic_energy_and_motion": "O 90%"}, {"frequency_cm-1": 226, "symmetry": "A″", "area_percent_of_strongest": 12, "kinetic_energy_and_motion": "O 74%, Ta 26%"}, {"frequency_cm-1": 230, "symmetry": "A″", "area_percent_of_strongest": 8, "kinetic_energy_and_motion": "O 71%, Ta 29%"}, {"frequency_cm-1": 234, "symmetry": "A′", "area_percent_of_strongest": 39, "kinetic_energy_and_motion": "O 58%, Ta 42%"}, {"frequency_cm-1": 249, "symmetry": "A′", "area_percent_of_strongest": 34, "kinetic_energy_and_motion": "Ta 57%, O 43%"}, {"frequency_cm-1": 266, "symmetry": "A′", "area_percent_of_strongest": 9, "kinetic_energy_and_motion": "O 74%, Ta 26%"}, {"frequency_cm-1": 268, "symmetry": "A″", "area_percent_of_strongest": 5, "kinetic_energy_and_motion": "O 86%"}, {"frequency_cm-1": 273, "symmetry": "A′", "area_percent_of_strongest": 6, "kinetic_energy_and_motion": "O 66%, Ta 34%"}, {"frequency_cm-1": 290, "symmetry": "A′", "area_percent_of_strongest": 16, "kinetic_energy_and_motion": "O 82%, Ta 18%"}, {"frequency_cm-1": 297, "symmetry": "A″", "area_percent_of_strongest": 18, "kinetic_energy_and_motion": "O 92%"}, {"frequency_cm-1": 311, "symmetry": "A″", "area_percent_of_strongest": 2, "kinetic_energy_and_motion": "O 92%"}, {"frequency_cm-1": 330, "symmetry": "A′", "area_percent_of_strongest": 3, "kinetic_energy_and_motion": "O 83%, Ta 17%"}, {"frequency_cm-1": 341, "symmetry": "A″", "area_percent_of_strongest": 4, "kinetic_energy_and_motion": "O 97%"}, {"frequency_cm-1": 342, "symmetry": "A′", "area_percent_of_strongest": 3, "kinetic_energy_and_motion": "O 71%, Ta 29%"}, {"frequency_cm-1": 357, "symmetry": "A″", "area_percent_of_strongest": 3, "kinetic_energy_and_motion": "O 89%"}, {"frequency_cm-1": 360, "symmetry": "A′", "area_percent_of_strongest": 3, "kinetic_energy_and_motion": "O 84%, Ta 16%"}, {"frequency_cm-1": 380, "symmetry": "A″", "area_percent_of_strongest": 11, "kinetic_energy_and_motion": "O 81%, Ta 19%"}, {"frequency_cm-1": 381, "symmetry": "A′", "area_percent_of_strongest": 3, "kinetic_energy_and_motion": "O 91%"}, {"frequency_cm-1": 396, "symmetry": "A′", "area_percent_of_strongest": 10, "kinetic_energy_and_motion": "O 94%"}, {"frequency_cm-1": 407, "symmetry": "A″", "area_percent_of_strongest": 11, "kinetic_energy_and_motion": "O 90%"}, {"frequency_cm-1": 408, "symmetry": "A′", "area_percent_of_strongest": 20, "kinetic_energy_and_motion": "O 91%"}, {"frequency_cm-1": 443, "symmetry": "A″", "area_percent_of_strongest": 5, "kinetic_energy_and_motion": "O 97%"}, {"frequency_cm-1": 443, "symmetry": "A′", "area_percent_of_strongest": 12, "kinetic_energy_and_motion": "O 96%"}, {"frequency_cm-1": 447, "symmetry": "A′", "area_percent_of_strongest": 8, "kinetic_energy_and_motion": "O 74%, Ta 26%"}, {"frequency_cm-1": 459, "symmetry": "A′", "area_percent_of_strongest": 17, "kinetic_energy_and_motion": "O 99%"}, {"frequency_cm-1": 470, "symmetry": "A″", "area_percent_of_strongest": 2, "kinetic_energy_and_motion": "O 99%; stretches Ta–O"}, {"frequency_cm-1": 473, "symmetry": "A′", "area_percent_of_strongest": 6, "kinetic_energy_and_motion": "O 95%"}, {"frequency_cm-1": 503, "symmetry": "A′", "area_percent_of_strongest": 10, "kinetic_energy_and_motion": "O 90%; stretches Ta–O"}, {"frequency_cm-1": 516, "symmetry": "A′", "area_percent_of_strongest": 33, "kinetic_energy_and_motion": "O 94%; stretches Ta–O"}, {"frequency_cm-1": 517, "symmetry": "A″", "area_percent_of_strongest": 21, "kinetic_energy_and_motion": "O 96%; stretches Ta–O"}, {"frequency_cm-1": 540, "symmetry": "A″", "area_percent_of_strongest": 36, "kinetic_energy_and_motion": "O 92%; stretches Ta–O"}, {"frequency_cm-1": 565, "symmetry": "A′", "area_percent_of_strongest": 25, "kinetic_energy_and_motion": "O 98%; stretches Ta–O"}, {"frequency_cm-1": 579, "symmetry": "A′", "area_percent_of_strongest": 100, "kinetic_energy_and_motion": "O 97%; stretches Ta–O"}, {"frequency_cm-1": 589, "symmetry": "A″", "area_percent_of_strongest": 19, "kinetic_energy_and_motion": "O 99%; stretches Ta–O"}, {"frequency_cm-1": 621, "symmetry": "A′", "area_percent_of_strongest": 10, "kinetic_energy_and_motion": "O 94%; stretches Ta–O"}, {"frequency_cm-1": 636, "symmetry": "A′", "area_percent_of_strongest": 7, "kinetic_energy_and_motion": "O 90%; stretches Ta–O"}, {"frequency_cm-1": 643, "symmetry": "A″", "area_percent_of_strongest": 4, "kinetic_energy_and_motion": "O 99%; stretches Ta–O"}, {"frequency_cm-1": 665, "symmetry": "A′", "area_percent_of_strongest": 4, "kinetic_energy_and_motion": "O 99%; stretches Ta–O"}, {"frequency_cm-1": 733, "symmetry": "A″", "area_percent_of_strongest": 47, "kinetic_energy_and_motion": "O 99%; stretches Ta–O"}, {"frequency_cm-1": 749, "symmetry": "A′", "area_percent_of_strongest": 50, "kinetic_energy_and_motion": "O 99%; stretches Ta–O"}, {"frequency_cm-1": 756, "symmetry": "A″", "area_percent_of_strongest": 31, "kinetic_energy_and_motion": "O 99%; stretches Ta–O"}, {"frequency_cm-1": 759, "symmetry": "A′", "area_percent_of_strongest": 32, "kinetic_energy_and_motion": "O 99%; stretches Ta–O"}, {"frequency_cm-1": 839, "symmetry": "A′", "area_percent_of_strongest": 9, "kinetic_energy_and_motion": "O 99%; stretches Ta–O"}, {"frequency_cm-1": 868, "symmetry": "A″", "area_percent_of_strongest": 7, "kinetic_energy_and_motion": "O 100%; stretches Ta–O"}, {"frequency_cm-1": 875, "symmetry": "A′", "area_percent_of_strongest": 14, "kinetic_energy_and_motion": "O 99%; stretches Ta–O"}, {"frequency_cm-1": 951, "symmetry": "A′", "area_percent_of_strongest": 2, "kinetic_energy_and_motion": "O 100%; stretches Ta–O"}], "optical_modes_by_where_symmetry_allows_them": {"Raman and infrared": "35A′ + 25A″"}, "mean_electronic_permittivity": 4.83}, "measured": ["Measured on Ta2O5 (phase not stated): electronic permittivity 4.8.", "Measured on Ta2O5 (phase not stated): electronic permittivity 4.84 (refractive index squared).", "Measured on Ta2O5 (phase not stated): electronic permittivity 4.84 (from refractive index squared)."], "ground_state": {"method": "r²SCAN", "program": "dft", "energy_above_hull_meV_per_atom": 56, "magnetic_order": "none"}, "notes_on_the_results": {"notes": ["The line at 99 cm⁻¹ is 71% as strong as the strongest, so the calculation's error could make them change places.", "In the vibration at 579 cm⁻¹, with the largest move of an atom taken as 0.1 Å, the first-order changes of length include −0.07 to +0.10 Å for Ta–O (1.85 to 2.14 Å long, and changing most at 1.88).", "For the three strongest lines, the sites with at least 15% of the kinetic energy are: O7 (46%) and O1 (32%) in the A′ line at 579 cm⁻¹; Ta3 (28%), Ta1 (25%) and Ta4 (16%) in the A′ line at 99 cm⁻¹; Ta5 (47%) and Ta4 (17%) in the A″ line at 138 cm⁻¹. An element's sites are numbered in the structure's order.", "The remaining notes are on the crystal's structure and ground state.", "The crystal lies 56 meV per atom above another structure of this formula, one built by analogy with a form of Nb₂O₅, in space group C2/c.", "Another structure of this formula, one from the Materials Project in space group C2/m, lies 42 meV per atom below the crystal."]}, "run_times": {"this_property": ["r²SCAN DFPT Γ-point phonons, permittivity and Born charges with their ground state (21 atoms, 48 k-points, further k-points of its own for the field's response): 69 s on 16 vCPUs (AMD EPYC).", "r²SCAN DFPT Raman tensors and χ⁽²⁾ with their ground state (21 atoms, 3×3×3 k-mesh, further k-points of its own for the field's response): 1.9 min on 16 vCPUs (AMD EPYC).", "Together these used 49 vCPU-minutes."]}}